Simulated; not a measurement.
{"formula": "CdCON2H4Cl2", "space_group": "P-1", "property": "point defect", "of": {"defect": "O on N's site", "site": ["N", "2i", 0.2288, 0.8386, 0.4151]}, "method": {"name": "r²SCAN+rVV10 supercell at one k-point, searched from several starting structures in PBEsol, relaxed in VASP, given its energies by single points in our DFT code, corrected for its size, and set against HSE06's band edges", "program": "VASP 6.6.1 for the supercells' structures, with our DFT code for their energies, our DFT code for the band edges and the permittivity, and pydefect 0.10.1 for the correction", "known_error": "This sort of defect wasn't checked systematically, but donors' levels deeper than 0.1 eV were 0.4 eV from measured ones on average, and anion vacancies' 0.6 eV; formation energies were 0.5 eV off for Schottky and Frenkel pairs, nearly all in halides, and a like calculation of neutral oxygen vacancies was 0.8 eV off. All those tests but the oxygen vacancies' had VASP's energies for the supercells, and not our DFT code's. The cells weren't relaxed again in our DFT code, which would usually change the energies only slightly. A capture's relaxation and emission peak are more sensitive to that."}, "notes": ["Charges from +1 to −1 were calculated, in a supercell of 88 atoms whose images lie 10.4 Å apart. There, at one mean-value k-point, away from Γ, VASP relaxed 13 defect structures with PBEsol, and then, with r²SCAN+rVV10, the best at each charge that the defect held. A relaxation stops, often at its first step in the second functional, once it is predicted to gain under 4 meV more in the first or 8 meV in the second, and that gain is counted. One that runs out of steps may have up to 50 meV left. The size correction (after Kumagai and Oba) uses a static permittivity of 4.6 to 6.9 by axis. Of two sites it is on the one that is lowest at a charge of +1, by 0.98 eV in PBEsol. Its other charges were started only there, and on another site its levels may differ.", "The remaining notes are on the crystal's structure and ground state.", "The gap in r²SCAN+rVV10 is typically 20 to 30% too narrow, by our tests."], "caution": "Some of these results are doubtful; see the notes after them.", "structure": {"cell": {"a": 3.739, "b": 8.072, "c": 9.648, "alpha": 76.63, "beta": 85.81, "gamma": 83.45}, "sites": [["Cd", "2i", 0.2633, 0.3823, 0.1828], ["C", "2i", 0.3221, 0.9713, 0.3135], ["O", "2i", 0.2145, 0.1228, 0.3245], ["N", "2i", 0.2288, 0.8386, 0.4151], ["N", "2i", 0.4802, 0.0613, 0.8011], ["H", "2i", 0.0828, 0.8579, 0.5041], ["H", "2i", 0.3343, 0.7182, 0.4134], ["H", "2i", 0.3727, 0.182, 0.801], ["H", "2i", 0.3698, 0.964, 0.8697], ["Cl", "2i", 0.19, 0.695, 0.9894], ["Cl", "2i", 0.2933, 0.5015, 0.6816]], "relaxed_in": "r²SCAN+rVV10", "starting_structure": "a measured one from the Crystallography Open Database"}, "values": {"host_band_gap_eV": 5.25, "stable_charges": [1, 0, -1], "transition_levels": [{"charges": "+1/0", "above_valence_band_eV": 3.81, "below_conduction_band_eV": 1.44, "kind": "electron localised at the defect"}, {"charges": "0/-1", "above_valence_band_eV": null, "below_conduction_band_eV": null}], "formation_energy_with_fermi_level_at_valence_band_top_eV": {"+1": -1.54, "0": 2.28, "-1": 6.68}, "formation_energy_with_fermi_level_in_mid_gap_eV": 1.09, "growth_for_these_energies": {"chemical_potentials_from_elements_at_0_K_eV": {"O": -2.28, "N": 0.0}, "in_equilibrium_with": ["the phases into which the crystal would decompose, in its place", "elemental C", "solid CdCO₃ from the Materials Project", "solid NH₄Cl from the Materials Project", "solid Cd(NH₃)₂Cl₂ from the Materials Project", "solid NH₄CdCl₃ from the Materials Project"]}, "unpaired_electrons": {"+1": 0, "0": 1, "-1": 0}, "capture_of_a_carrier": {"charge_before": 0, "captures": "hole", "zero_phonon_line_eV": 3.81, "relaxation_energy_eV": 1.49, "mean_phonon_energy_meV": 35, "huang_rhys_factor": 42.6, "classical_barrier_to_nonradiative_capture_eV": 0.91, "emission_peak_if_radiative_eV": 2.33, "emission_width_at_300_K_eV": 0.7}}, "ground_state": {"method": "r²SCAN+rVV10", "program": "our DFT code", "energy_above_hull_meV_per_atom": 11, "magnetic_order": "none"}, "notes_on_the_results": {"notes": ["Aligned by the mean electrostatic potential, HSE06's valence-band top lies 0.66 eV below r²SCAN+rVV10's, and its conduction-band bottom 0.32 eV above r²SCAN+rVV10's, whose gap is 4.28 eV with the supercell's settings. Unless it is said below, a deep level stays put while those edges move, so its depth changes by that edge's shift.", "The formation energies and levels are from single points in our DFT code with r²SCAN+rVV10, at the same k-point, on the structures that VASP relaxed: the perfect cell's and the defect's at charges of +1, 0 and −1, and also as the trapped electron distorts it. The elements' energies are our DFT code's too, as the chemical potentials are. The structures, the spins, the orbitals that decide which states count and the relaxation that follows a capture are VASP's. So are r²SCAN's own gap and band edges above, and the energy by which the perfect crystal traps a carrier, which therefore compares only roughly with the energies here.", "At the level (+1/0) the electron is localised on a single Cd (one with 5 Cl and 1 O neighbours). Its energy is taken from the orbital that it fills, in the distorted cell with that orbital empty, since r²SCAN would spread it out, and moves with the conduction-band bottom from r²SCAN to HSE06. The level (0/−1) isn't settled, since if the localised electron comes out too deep, it comes out too near the conduction band. The crossing (+1/−1) doesn't depend on that, and lies 4.11 eV above the valence-band top.", "At a charge of +1, it has 1 H at 0.98 Å and 1 C at 1.35 Å, where N had 2 H at 1.01 Å and 1 C at 1.33 Å (of which 1 H is now 1.77 Å away), and one H atom has moved 0.8 Å away from the defect's site. At a charge of −1, it has 1 H at 1.05 Å and 1 C at 1.33 Å, where N had 2 H at 1.01 Å and 1 C at 1.33 Å (of which 1 H is now 1.64 Å away), and lies 0.5 Å off the site, and one Cl atom has moved 1.2 Å towards the defect's site. At a charge of 0 the defect has the localised electron. 54% of its orbital is on one Cd, with 29% in all on three Cl nearby. The Cd's 5 bonds to Cl, of 2.53 to 2.65 Å, lengthen by between 0.15 and 0.46 Å, and its bond to O, of 2.58 Å, lengthens by 0.16 Å. The Cd moves 0.36 Å relative to those neighbours.", "By these energies the crystal can't form from Cl₂, H₂, N₂ and O₂ at 1000 K and 1 bar (−1.20 eV for Cl, −0.71 eV for H, −1.03 eV for N and −1.10 eV for O), so, of the growths that its competing phases allow, the one that needs the least of those gases is taken, whether or not it is the best. These energies put the crystal 8 meV per atom above its competing phases of other formulas, which is within the functional's error, so it is taken as level with them, which narrows the chemical potentials' range or fixes them.", "At a charge of 0 the defect can capture a hole from the valence-band top, which frees 3.81 eV. The atoms then move, by 6.6 amu^½ Å in mass-weighted distance, and give 1.49 eV to phonons, so the emission peaks at 2.33 eV. Of that relaxation, 0.32 eV is the correction for the cell's size, mostly for the ions' polarisation beyond it. The motion and its forces are only those within the cell. By the forces that set off that motion, the phonons' mean energy is 35 meV, and so the Huang–Rhys factor is 43. That makes the band 0.54 eV wide at half its height in the cold, and 0.70 eV at 300 K. The two states' parabolas cross 0.91 eV up, which is the classical barrier to capture without light. Any error in HSE06's gap passes into these energies. Stiff modes rule the phonons' mean energy, so the Huang–Rhys factor is a lower bound. The hole is taken from its band's edge, though by this method it first traps itself in this crystal, by 0.77 eV, which would lower the zero-phonon line by as much. In our tests in GaN, this method's emission peaks were 0.15 to 0.9 eV too low.", "At a charge of −1 at least one starting structure didn't settle, or rearranged the whole cell, and is left out.", "By this method an electron also traps itself in the perfect crystal, by 0.65 eV, so no more than the rest of its depth binds it to the defect.", "These numbers aren't settled, and are only for information. Counted from the valence-band top, the runs put the level (0/−1) at 4.40 eV.", "With the Fermi level less than 1.54 eV above the valence-band top its energy is below zero, so it would form until it had pushed the Fermi level back.", "The charge 0 is stable by only 0.29 eV, which is within this method's error, so it may not be stable at all. Only the nearest neighbours are listed, so longer bonds may be left out. HSE06 often makes so wide a gap too narrow, by a few tenths of an eV or, in the widest, by over 2 eV, so levels may lie further from one edge or both than is given, and one just inside the true gap may be missed. The edges' error also passes into the formation energies of charged states, and of those with a shallow or localised carrier."]}, "run_times": {"this_property": ["Our DFT code, r²SCAN single point (22 atoms, 36 k-points): 17 s on 4 vCPUs (AMD EPYC).", "Our DFT code, r²SCAN single point (22 atoms, 144 k-points): 12 s on 16 vCPUs (AMD EPYC).", "Our DFT code, r²SCAN single point with band energies, 2 runs (22 atoms, 36 k-points): 7 s (bands at 29 k-points) and 14 s (bands at 131 k-points) on 16 vCPUs (AMD EPYC).", "Our DFT code, HSE06 single point with band energies (22 atoms, 20 k-points, bands at 2 k-points): 46 s on 16 vCPUs (AMD EPYC).", "Our DFT code, r²SCAN single point with band energies (22 atoms, 96 k-points, bands at 4 k-points): 9 s on 16 vCPUs (AMD EPYC).", "Our DFT code, r²SCAN DFPT Γ-point phonons, permittivity and Born charges with their ground state (22 atoms, 36 k-points, further k-points of its own for the field's response): 41 s on 16 vCPUs (AMD EPYC).", "pydefect, finite-size charge corrections, 25 runs: 2 to 3 s each on 4 vCPUs, summing to 59 s.", "Our DFT code, r²SCAN+rVV10 single point, 5 runs (88 atoms, 1 k-point): from 22 s to 52 s (spin-polarised) on 4 vCPUs (Intel Xeon), summing to 2.6 min.", "Our DFT code, r²SCAN+rVV10 single point with band energies, 2 runs (22 atoms, 96 k-points): 29 s (bands at 14 k-points) and 77 s (bands at 4 k-points) on 4 vCPUs (Intel Xeon).", "Its runs, timed or not, include those on the perfect crystal, and any on an element, but not those behind its hull of competing phases."]}}